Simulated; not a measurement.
{"formula": "Al6Ge5", "space_group": "R-3c", "property": "lattice thermal conductivity", "of": {"temperature_K": 300}, "method": {"name": "the phonons' Boltzmann equation with three-phonon, four-phonon and isotope scattering, and wave-like tunnelling between branches, on forces from r²SCAN", "program": "The DFT code, phono3py 4.13 and FourPhonon 1.3, with our own scripts for the force constants", "known_error": "In our test of r²SCAN near 300 K on 44 crystals that are bonded in three dimensions, it lay typically 13% above single crystals' measured values and 50% above polycrystals', and one in ten was off by a factor of 2."}, "notes": ["The conductivity is a mean over directions, for the perfect lattice as it is at 0 K, whether or not that survives to this temperature.", "The force constants were fitted to the forces in 64 randomly displaced supercells, with Born charges found by perturbation theory with r²SCAN.", "The strongest bonds set the cubic forces' share, which says little of a loosely held atom.", "The carriers' medians are weighted by the heat that each mode carries, and that of the free path needn't be the product of the other two. These medians follow whichever modes still carry the heat, so more scattering can raise them.", "Branches are counted from the lowest at each wavevector.", "The phonons' mesh has 375 wavevectors, and a listed mode's share of the heat is that of all its equivalent wavevectors together. The modes nearest Γ also stand for the longer waves that the mesh misses, so their shares, and those of the lowest frequencies, depend on the mesh.", "Tunnelling between branches is in the conductivity, and is left out of the shares of the heat and of the medians.", "The grains' walls are taken to scatter every phonon. The values by axis within one grain have the bulk crystal's tunnelling.", "An element's sites are numbered in the order in which the structure lists them.", "Wavevectors q are in the reciprocal axes of the conventional cell."], "structure": {"cell": {"a": 11.456, "c": 11.665}, "sites": [["Al", "36f", 0.0763, 0.2388, 0.4091], ["Ge", "12c", 0, 0, 0.1435], ["Ge", "18e", 0.3498, 0, 0.25]], "relaxed_in": "r²SCAN", "starting_structure": "a calculated one from the Materials Project"}, "values": {"conductivity_W_per_m_K": 6.5, "conductivity_by_axis_W_per_m_K": {"a": 6.2, "b": 6.2, "c": 7.0}, "isotopically_pure_conductivity_W_per_m_K": 6.6, "conductivity_in_100_nm_grains_W_per_m_K": 2.8, "conductivity_by_axis_within_one_100_nm_grain_W_per_m_K": {"a": 2.7, "b": 2.7, "c": 3.0}, "frequency_below_which_heat_is_carried_in_100_nm_grains_cm-1": {"50%": 56, "90%": 127}, "percent_of_heat_by_the_lowest_three_branches_in_100_nm_grains": 61, "lattice_thermal_diffusivity_mm2_per_s": 3.4, "isochoric_heat_capacity_MJ_per_m3_K": 1.88, "heat_carriers": {"median_free_path_nm": 190, "median_speed_km_per_s": 3.0, "median_lifetime_ps": 44, "percent_of_heat_capacity_that_carries_half_the_heat": 0.27}, "frequency_below_which_heat_is_carried_cm-1": {"50%": 40, "90%": 94}, "percent_of_heat_by_frequency_cm-1": {"0 to 40": 50, "40 to 60": 27, "60 to 80": 10, "80 to 100": 4, "100 to 120": 3, "120 to 140": 2, "over 140": 3}, "percent_of_heat_by_branch": {"1": 23, "2": 34, "3": 24, "4": 5, "5": 1, "6": 0, "7 to 66": 13}, "modes_that_carry_the_most_heat": [{"branch": 3, "at": "q = (1/5, 0, 0)", "equivalent_wavevectors": 6, "frequency_cm-1": 39, "speed_km_per_s": 5.7, "lifetime_ps": 64, "percent_of_heat": 9.5}, {"branch": 2, "at": "q = (1/5, 0, 0)", "equivalent_wavevectors": 6, "frequency_cm-1": 22, "speed_km_per_s": 3.1, "lifetime_ps": 140, "percent_of_heat": 6.5}, {"branch": 3, "at": "q = (0, 0, 1/5)", "equivalent_wavevectors": 2, "frequency_cm-1": 36, "speed_km_per_s": 6.1, "lifetime_ps": 110, "percent_of_heat": 5.7}, {"branch": 2, "at": "q = (0, 1/5, 1/5)", "equivalent_wavevectors": 6, "frequency_cm-1": 31, "speed_km_per_s": 3.3, "lifetime_ps": 120, "percent_of_heat": 5.0}, {"branch": 2, "at": "q = (1/5, 0, 1/5)", "equivalent_wavevectors": 6, "frequency_cm-1": 31, "speed_km_per_s": 3.3, "lifetime_ps": 120, "percent_of_heat": 4.8}, {"branch": 1, "at": "q = (1/5, 0, 0)", "equivalent_wavevectors": 6, "frequency_cm-1": 20, "speed_km_per_s": 2.9, "lifetime_ps": 120, "percent_of_heat": 4.5}, {"branch": 3, "at": "q = (1/5, 0, 1/5)", "equivalent_wavevectors": 6, "frequency_cm-1": 50, "speed_km_per_s": 5.2, "lifetime_ps": 41, "percent_of_heat": 4.1}, {"branch": 3, "at": "q = (0, 1/5, 1/5)", "equivalent_wavevectors": 6, "frequency_cm-1": 50, "speed_km_per_s": 5.2, "lifetime_ps": 39, "percent_of_heat": 4.0}], "heat_capacity_weighted_anharmonic_linewidth_percent_of_frequency": 1.9, "cubic_forces_at_classical_thermal_displacements_percent_of_harmonic": 21, "four_phonon_percent_of_heat_carrying_phonons_scattering": 9, "tunnelling_percent_of_conductivity": 4}, "ground_state": {"method": "r²SCAN", "program": "dft", "energy_above_hull_meV_per_atom": 47, "magnetic_order": "none"}, "notes_on_the_results": {"notes": ["The conductivity would be 10% higher without four-phonon scattering, and unchanged in the relaxation-time approximation.", "Our own correction for the longest sound waves, which phono3py's mesh samples poorly, gives 20% of the conductivity.", "Tunnelling isn't calculated again for the mean values without four-phonon scattering, with one isotope of each element and in grains, but is held at 0.28 W/(m K).", "By the fitted force constants, the lowest optical mode at Γ is 57 cm⁻¹, with 65% of its kinetic energy on Ge (47% on Ge2 and 18% on Ge1) and 35% on Al; and the lowest mode of the waves that double the cell, at q = (0, 1/2, 1), is 56 cm⁻¹, with 61% of its kinetic energy on Ge (46% on Ge2 and 14% on Ge1) and 39% on Al.", "A separate calculation of its harmonic spectrum, by frozen waves, found no imaginary mode at its own wavevectors.", "The remaining notes are on the crystal's structure and ground state.", "At its size, the gap in r²SCAN is typically 20 to 40% too narrow, by our tests, and can be under half the real one."]}, "run_times": {"this_property": ["Drawing of randomly displaced supercells: 2 s on 4 vCPUs (Intel Xeon).", "r²SCAN single point, 68 runs: from 10 s (66 atoms, 6 k-points) to 55 s (110 atoms, 12 k-points) on 16 vCPUs (AMD EPYC), summing to 21 min.", "r²SCAN DFPT permittivity and Born charges with their ground state (22 atoms, 54 k-points, 250-point k-mesh for the density and further k-points of its own for the field's response): 2.0 min on 16 vCPUs (AMD EPYC).", "phono3py and FourPhonon, phonon Boltzmann transport with three-phonon scattering and randomly sampled four-phonon processes, after a fit of force constants to given forces (22 atoms, 375 three-phonon q-points): 5.7 min on 16 vCPUs (AMD EPYC).", "Together these used 7.7 vCPU-hours."]}}